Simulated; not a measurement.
{"formula": "AgHg2GaS4", "space_group": "I-42m", "property": "point defect", "of": {"defect": "interstitial H"}, "method": {"name": "r²SCAN supercell at one k-point, searched from several starting structures in PBEsol, corrected for its size, and set against HSE06's band edges", "program": "VASP 6.6.1, with our DFT code for the band edges and the permittivity, and pydefect 0.10.1 for the correction", "known_error": "Hydrogen's levels were 0.07 eV from measured ones on average in eight semiconductors; formation energies were 0.5 eV off for Schottky and Frenkel pairs, nearly all in halides, and a like calculation of neutral oxygen vacancies was 0.8 eV off."}, "notes": ["H₂ is taken as no richer than at 1000 K and 1 bar, and all else is at 0 K. Steam and hydrogen's other gaseous compounds are counted only as solids at 0 K, so in a crystal that hydrogen reduces easily the true formation energy is higher.", "Only its likeliest places were calculated, so a lower one may have been missed. Only the nearest neighbours are listed, so longer bonds may be left out.", "The remaining notes are on the crystal's structure and ground state.", "r²SCAN puts Cu's and Ag's filled d levels too high, so such a compound's gap is typically 0.6 to 1.1 eV too narrow, and can close."], "caution": "Some of these results are doubtful; see the notes after them.", "values": {"host_band_gap_eV": 1.19, "stable_charges": [1, 0], "transition_levels": [{"charges": "+1/0", "above_valence_band_eV": 1.18, "below_conduction_band_eV": 0.01, "kind": "shallow donor"}], "formation_energy_with_fermi_level_at_valence_band_top_eV": {"+1": 0.05, "0": 1.23}, "formation_energy_with_fermi_level_in_mid_gap_eV": 0.64, "growth_for_these_energies": {"favours_the_defect": "most", "chemical_potentials_from_elements_at_0_K_eV": {"H": -0.71}, "in_equilibrium_with": ["H₂ gas at 1000 K and 1 bar"]}}, "structure": {"cell": {"a": 5.841, "c": 11.124}, "sites": [["Ag", "2a", 0, 0, 0], ["Hg", "4d", 0, 0.5, 0.25], ["Ga", "2b", 0, 0, 0.5], ["S", "8i", 0.2304, 0.2304, 0.3856]], "relaxed_in": "r²SCAN", "starting_structure": "a calculated one, made by putting other elements into a structure from the Materials Project or the Crystallography Open Database and relaxing it with the learned potential PET-OMat"}, "ground_state": {"method": "r²SCAN", "program": "our DFT code", "energy_above_hull_meV_per_atom": 18, "magnetic_order": "none"}, "notes_on_the_results": {"notes": ["Charges from +1 to −1 were calculated, in a supercell of 48 atoms whose images lie 10.8 Å apart. There, at one mean-value k-point, away from Γ, VASP relaxed eleven defect structures with PBEsol, and then, with r²SCAN, the best at each charge that the defect held. A relaxation stops, often at its first step in the second functional, once it is predicted to gain under 4 meV more in the first or 8 meV in the second, and that gain is counted. One that runs out of steps may have up to 50 meV left. The size correction (after Kumagai and Oba) uses a static permittivity of 13.5 to 19.1 by axis, from our DFT code's perturbation theory with r²SCAN. That functional gives this crystal a direct gap of only 0.53 eV, so the permittivity is a rough one, from a coarse k-mesh that avoids the points of high symmetry.", "Aligned by the mean electrostatic potential, HSE06's valence-band top lies 0.43 eV below r²SCAN's, and its conduction-band bottom 0.24 eV above r²SCAN's, whose gap is 0.52 eV with the supercell's settings. These values leave out spin–orbit coupling, which hardly changes the ground state's gap. Unless it is said below, a deep level stays put while those edges move, so its depth changes by that edge's shift.", "The level (+1/0) is shallow: no deeper state of its electron was found by a search that began in PBEsol, and a hydrogen-like model with a calculated band mass of 0.11 free-electron masses binds it by under 0.01 eV.", "At a charge of +1, it has 1 S at 1.38 Å, and one Ag atom has moved 0.7 Å away from it.", "With the Fermi level at the valence-band top, the formation energy is 3.64 eV at a charge of −1. By these runs that charge is never stable, and in a larger cell the defect may not keep it."]}, "run_times": {"this_property": ["Our DFT code, HSE06 single point with band energies (8 atoms, 75 k-points, bands at 1 k-point): 32 s on 16 vCPUs (AMD EPYC).", "Our DFT code, r²SCAN single point with band energies (8 atoms, 5×5×5 k-mesh, bands at 4 k-points): 8 s on 4 vCPUs (AMD EPYC).", "Our DFT code, r²SCAN DFPT permittivity and Born charges with their ground state (8 atoms, 75 k-points): 8.0 min on 4 vCPUs (AMD EPYC).", "Our DFT code, r²SCAN DFPT Γ-point phonons with their ground state (8 atoms, 75 k-points): 7.8 min on 16 vCPUs (AMD EPYC).", "pydefect, finite-size charge corrections, 11 runs: 2 to 3 s each on 4 vCPUs (Intel Xeon), summing to 23 s.", "Its runs, timed or not, include those on the perfect crystal, and any on an element, but not those behind its hull of competing phases."]}}